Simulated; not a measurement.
{"formula": "Mg2Cd3Se5", "space_group": "I-4m2", "property": "point defect", "of": {"defect": "Co on Mg's site"}, "method": {"name": "HSE06 supercell at one k-point, with the atoms held where r²SCAN+rVV10 left them after a search in PBEsol, and corrected for its size", "program": "VASP 6.6.1, with our DFT code for the band gap and the permittivities, and pydefect 0.10.1 for the correction", "known_error": "Twelve levels of V to Ni in five semiconductors, none an oxide or halide, lay 0.2 eV too near the valence band on average and up to 0.75."}, "notes": ["Charges from +3 to −1 were calculated, in a supercell of 50 atoms whose images lie 9.6 Å apart. There, at one mean-value k-point, away from Γ, VASP relaxed 24 defect structures with PBEsol, and then, with r²SCAN+rVV10, the best at each charge that the defect held. A relaxation stops, often at its first step in the second functional, once it is predicted to gain under 4 meV more in the first or 8 meV in the second, and that gain is counted. One that runs out of steps may have up to 50 meV left. The size correction (after Kumagai and Oba) uses a static permittivity of 8.2 to 8.4 by axis.", "VASP then ran HSE06 on four of the defect's structures and on the perfect cell, with the atoms held. Those are the states that were stable in r²SCAN or might become so, with any other spin that lay lowest in PBEsol but that neither of the two could hold, and the hybrid hasn't tested any other charge. The valence-band top is the perfect cell's highest level, moved by r²SCAN's step from its k-point to the true top, and the gap of 2.3 eV is HSE06's by our DFT code.", "Where Co has a partly filled d or f shell, its levels are less sure, since its structures and spins come from semilocal functionals, and a hybrid too can misplace such a shell.", "Only the nearest neighbours are listed, so longer bonds may be left out.", "The remaining notes are on the crystal's structure and ground state.", "The gap in r²SCAN+rVV10 is typically 20 to 30% too narrow, by our tests."], "structure": {"cell": {"a": 4.272, "c": 30.034}, "sites": [["Mg", "4e", 0, 0, 0.4008], ["Cd", "2a", 0, 0, 0], ["Cd", "4e", 0, 0, 0.1984], ["Se", "2c", 0, 0.5, 0.25], ["Se", "4f", 0, 0.5, 0.0518], ["Se", "4f", 0, 0.5, 0.6466]], "relaxed_in": "r²SCAN+rVV10", "starting_structure": "a calculated one, made by putting other elements into a structure from the Materials Project or the Crystallography Open Database and relaxing it with the learned potential PET-OMat"}, "values": {"host_band_gap_eV": 2.25, "stable_charges": [0], "transition_levels": []}, "ground_state": {"method": "r²SCAN+rVV10", "program": "our DFT code", "energy_above_hull_meV_per_atom": 12, "magnetic_order": "none"}, "notes_on_the_results": {"notes": ["The defect is neutral at every Fermi level, with no level found in the gap. No positive state was found to be stable in the gap (though the crossing (+1/0) lies only 0.31 eV inside the valence band). No negative state was found to be stable in the gap.", "Counting from the valence-band top, the study from r²SCAN+rVV10's energies, in the same gap, has (+1/0) at 0.14 eV.", "At a charge of 0, with three unpaired electrons and 94% of the atoms' spin on one Co, it has 4 Se at 2.43 Å, where Mg had 4 Se at 2.57 Å.", "In HSE06 some of the charge is in a band at a charge of +2, so that state is left out."]}, "run_times": {"this_property": ["Our DFT code, r²SCAN single point, 2 runs (10 atoms): 13 s (49 k-points) and 19 s (144 k-points) on 4 vCPUs (AMD EPYC).", "Our DFT code, r²SCAN single point with band energies, 2 runs (10 atoms, 49 k-points): 12 s (bands at 3 k-points) and 20 s (bands at 33 k-points) on 4 vCPUs (AMD EPYC).", "Our DFT code, HSE06 single point (10 atoms, 49 k-points): 53 s on 16 vCPUs (AMD EPYC).", "Our DFT code, r²SCAN single point with band energies (10 atoms, 81 k-points, bands at 4 k-points): 10 s on 4 vCPUs (Intel Xeon 6975P-C).", "Our DFT code, r²SCAN DFPT Γ-point phonons, permittivity and Born charges with their ground state (10 atoms, 81 k-points, further k-points of its own for the field's response): 3.2 min on 4 vCPUs (Intel Xeon 6975P-C).", "pydefect, finite-size charge corrections, 31 runs: 2 to 3 s each on 4 vCPUs (AMD EPYC), summing to 69 s.", "Its runs, timed or not, include those on the perfect crystal, and the semilocal search for the defect's structures."]}}